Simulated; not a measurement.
{"formula": "CaZnV2O6", "space_group": "P-1", "property": "relaxed structure and formation energy", "method": {"name": "r²SCAN+U (U = 1 eV on V)", "program": "dft", "known_error": "On oxides and halides with a U in our tests, it missed measured formation enthalpies by 0.03 eV per atom and volumes by 1% on average. Its competing phases and elements may have used any of our builds. Put on one zero, their energies agreed within 0.13 meV per atom in nine of ten, but about one magnetic run in fifty ended in another state."}, "notes": ["A learned potential took the relaxation's first steps, and DFT finished it. No distortion of lower symmetry was looked for, except any that an order of spins or orbitals brings, so the crystal may be unstable against one.", "The hull is built from a list of measured and predicted phases of these elements, in the same method. Most of those were relaxed by a learned potential and then loosely by DFT, which in a few left the potential's cell as it was.", "The energies of the metals with a U, and of O₂, F₂ and Cl₂, each have a shift that is fitted to measured formation enthalpies.", "A label such as V1 counts that element's sites, in the structure's order.", "The formation energy is relative to fcc Ca, hcp Zn, V's fitted energy and O₂'s fitted energy.", "Our list of phases has no other structure of this formula, so none was compared.", "In our tests on six oxides and oxyhalides of Ti or V with one d electron, the gap in r²SCAN with a U was 0.1 to 0.7 eV too narrow in three, but about 0.8 too wide in the three whose measured gaps are only 0.1 to 0.2 eV.", "r²SCAN+U can choose the wrong magnetic order, or give one to a crystal that really has none.", "A U can give moments to a compound with one d electron that really has none, as it does the metal SrVO₃, and VO₂, whose ions really pair.", "With a U, an order of the d orbitals can distort a crystal far more than it really does."], "caution": "Some of these results are doubtful; see the notes after them.", "structure": {"cell": {"a": 6.01, "b": 6.882, "c": 7.212, "alpha": 96.79, "beta": 106.15, "gamma": 106.65}, "sites": [["Ca", "2i", 0.2185, 0.0642, 0.3716], ["Zn", "2i", 0.2674, 0.8195, 0.7193], ["V", "2i", 0.1916, 0.5838, 0.2527], ["V", "2i", 0.3178, 0.2769, 0.9348], ["O", "2i", 0.0102, 0.7218, 0.1266], ["O", "2i", 0.0641, 0.347, 0.3123], ["O", "2i", 0.2096, 0.0821, 0.696], ["O", "2i", 0.3554, 0.775, 0.4758], ["O", "2i", 0.4009, 0.1438, 0.1121], ["O", "2i", 0.4018, 0.5543, 0.1141]], "relaxed_in": "r²SCAN+U (U = 1 eV on V)", "before_relaxation": {"source": "a calculated one from the Alexandria database", "space_group": "C2/c", "cell": {"a": 9.236, "b": 10.886, "c": 6.168, "beta": 115.46}, "sites": [["Ca", "4e", 0, 0.0946, 0.25], ["Zn", "4e", 0, 0.8095, 0.25], ["V", "8f", 0.1376, 0.4156, 0.1737], ["O", "8f", 0.1032, 0.2625, 0.0763], ["O", "8f", 0.1127, 0.4525, 0.4601], ["O", "8f", 0.1363, 0.0738, 0.6726]]}}, "values": {"formation_energy_eV_per_atom": -2.5, "energy_above_hull_meV_per_atom": 98, "band_gap_eV": 0.96, "gap_is_direct": false, "least_direct_gap_eV": 1.0, "density_g_per_cm3": 3.76, "volume_Å3_per_atom": 13.41, "magnetic_order": "ferromagnetic", "kind_of_order_is_decided_in_this_method": false, "net_moment_μB_per_formula_unit": 2.0, "dimensions_of_bonding": 3, "is_polar": false, "nearest_neighbours_Å": {"V–O": 1.71, "Zn–O": 1.93, "Ca–O": 2.34}, "neighbours": {"Ca": "7 O at 2.34 to 2.52 Å", "Zn": "4 O (1 at 1.93, 2 at 1.95 and 1 at 1.99 Å) [ZnO₄, with angles of 92, 98, 113 and 137°]", "V1": "4 O (1 at 1.75, 2 at 1.78 and 1 at 1.85 Å) [VO₄ tetrahedron, angles 98 to 123°]", "V2": "5 O at 1.71 to 2.02 Å", "O1": "2 V at 1.78 and 1.90 Å (138° apart) and 1 Ca at 2.52 Å", "O2 and O5": "1 V at 1.71 to 1.75 Å, 1 Zn at 1.93 to 1.95 Å (V–O–Zn 127 to 133°) and 1 Ca at 2.42 to 2.46 Å", "O3 and O4": "1 V at 1.78 to 1.88 Å, 1 Zn at 1.95 to 1.99 Å (V–O–Zn 115 to 129°) and 2 Ca at 2.34 to 2.48 Å", "O6": "3 V (1 at 1.85, 1 at 1.90 and 1 at 2.02 Å)"}, "shortest_distances_of_other_pairs_Å": {"V–V": 3.07, "Ca–Zn": 3.16, "Zn–V": 3.23, "Ca–V": 3.26, "Ca–Ca": 3.59}, "lowest_mixture_of_other_formulas": [{"formula": "Ca2V2O7", "space_group": "P-1", "share_of_atoms": 0.55, "formation_energy_eV_per_atom": -2.925, "structure_is_from": "the Materials Project"}, {"formula": "ZnV2O4", "space_group": "I4_1/a", "share_of_atoms": 0.35, "formation_energy_eV_per_atom": -2.34, "structure_is_from": "the Materials Project"}, {"formula": "ZnO", "space_group": "P6_3mc", "share_of_atoms": 0.1, "formation_energy_eV_per_atom": -1.71, "structure_is_from": "the Materials Project"}], "energy_above_that_mixture_meV_per_atom": 98}, "notes_on_the_results": {"notes": ["The crystal's relaxation moved far from the starting structure.", "The crystal's relaxation began in space group C2/c with 20 atoms in the primitive cell, and didn't keep that symmetry.", "Through its 7 O, Ca shares edges with 2 Ca, 3 Zn and 2 V, and corners with 4 V. Through its 4 O, Zn shares edges with 3 Ca, and corners with 4 V. Through its 4 O, V1 shares an edge with 1 Ca, and corners with 2 Ca, 2 Zn and 3 V (V–O–V 118 to 139°). Through its 5 O, V2 shares edges with 1 Ca and 1 V, and corners with 2 Ca, 2 Zn and 3 V (V–O–V 118 to 139°).", "The magnetic order is undecided, since an order that lay near or below parallel spins in rougher runs has no final run on this structure.", "Occupations of the d shells' natural orbitals, out of 1 for each spin, with U = 1 eV on V: V2, majority 0.96, 0.34, 0.31, 0.28, 0.26 and minority 0.29, 0.25, 0.22, 0.20, 0.11; V1, majority 0.94, 0.33, 0.30, 0.28, 0.26 and minority 0.28, 0.26, 0.24, 0.21, 0.14.", "The electrons with a U may settle in several states, and this is the lowest that a search found in this cell. The orbitals with a U have less symmetry than the starting structure, and the atoms were free to follow.", "The band gap is indirect, from the zone-boundary point k = (0, 0.5, 0) to a point near k = (−0.14, 0.17, 0.16). Both edges of the gap belong to the majority spin. The least direct gap within one spin lies at a point near k = (−0.08, 0.18, 0.07). Here k is in the reciprocal axes of the conventional cell."]}, "run_times": {"relaxation_and_ground_state": ["The learned potential PET-OMat, first guess at the structure, which DFT may not use (20 atoms): 13 s on 4 vCPUs (AMD EPYC).", "r²SCAN+U single point, 5 runs (20 atoms): from 14 s (80 k-points, light settings) to 22 s (3×3×3 k-mesh, spin-polarised, light settings) on 4 vCPUs (AMD EPYC), summing to 93 s.", "r²SCAN+U single point, 74 runs: from 9 s (20 atoms, 80 k-points, light settings) to 73 s (40 atoms, 80 k-points, spin-polarised) on 16 vCPUs (AMD EPYC), summing to 30 min.", "r²SCAN+U search for the lowest filling of the orbitals, 3 runs (20 atoms, 12 k-points, spin-polarised, light settings): 20 to 76 s each on 4 vCPUs (AMD EPYC), summing to 2.5 min.", "r²SCAN+U relaxation, 7 runs (20 atoms, spin-polarised): from 18 s (36 k-points, 5 steps) to 82 s (80 k-points, 9 steps) on 16 vCPUs (AMD EPYC), summing to 4.8 min.", "r²SCAN+U single point with band energies, 3 runs (20 atoms, 150 k-points, spin-polarised): from 20 s (bands at 15 k-points) to 63 s (bands at 254 k-points) on 16 vCPUs (AMD EPYC), summing to 2.0 min.", "Together these used 10 vCPU-hours."]}}